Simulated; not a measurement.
{"step": "Si2H6* → SiH3SiH2* + H*", "covered_by": "W*, 23 in the cell, or 18.5 a nm²", "face": "tetragonal WSi₂(112)", "about": "Part of a network of reactions for the thermal atomic layer deposition of WSi2 on itself. The slab was cut from the crystal at rev-vdW-DF2's lattice (a = 3.226, c = 7.858 Å), and is 8.4 Å thick, with its lowest 57% of atoms held and Si outermost. In rev-vdW-DF2 it had the lowest surface energy of 19 endings of 9 low-index faces that aren't polar, each in its smallest cell, at chemical potentials midway between those of the film's equilibria with its two neighbouring solids. In rev-vdW-DF2's tests of this slab with Cl, CO and an adatom, a finer k-mesh than the energies' moved an energy of adsorption by up to 0.005 eV (0.3%), a wider cell (where the site was the same) by 0.04 eV (2.4%), and more held layers by 0.09 eV (5.5%), where the percentages are of those energies' mean size. Its outer atoms shift off their symmetric places, in patterns that lie within 0.02 eV a cell of one another. The film is taken to be this form of the crystal, though it may grow in another, or be amorphous.", "method": "Plane-wave PAW DFT in our DFT code. rev-vdW-DF2 made the structures and vibrations, from starts that learned potentials proposed, and r²SCAN+rVV10, optB88-vdW and RPBE are single points on those structures. optB88-vdW is close kin to rev-vdW-DF2, so their agreement shows little. RPBE has no dispersion, so it binds large fragments too weakly, to the slab and to each other. A star marks what is adsorbed. Energies are electronic, with no zero-point energy unless they say so. PET-MAD ran with D3 dispersion. The slab is W24Si60, with its lowest 48 atoms held, in a cell of 1.24 nm² by 27.5 Å, with a dipole correction. Its k-mesh is 2×2 shifted for structures and 3×3 for energies, which are extrapolated from a Gaussian smearing of 0.2 eV. Each energy had a search for lower electronic states. rev-vdW-DF2's also tested for a magnet, and the other methods have spin only where it found one. In a bond or a structure the slab's atoms are marked (s) and the layer's (l), and z is from the slab's highest atom under the layer alone. Atoms count as bonded within 1.22 times the sum of their covalent radii plus 0.1 Å, and hollows of different stacking aren't told apart. Wavenumbers are with the slab held still, so by the reduced mass the stretch of a bond to one of its atoms is too low, by up to about half where that atom is much the lighter. The layer is held still too, so the stretch of a heavy atom's bond to one of its light atoms can be several times too low. The layer serves as the surface. Its atoms stay near their places in the lowest arrangement found in which all touch the slab, and none of the slab's moves by over about 1.8 Å. Each energy is taken against that layer alone. Whatever the equation names is added to the whole layer. Whether such a layer would form, or last at a process's temperature, isn't tested here. Each reactant and product is at its lowest found, in a cell of its own with the whole layer.", "the_layer_alone_in_rev-vdW-DF2": {"copies_by_their_bonds": {"W to 1 Si": 8, "W to 5 Si and 2 W": 5, "W to 2 Si": 4, "W to 3 Si and 1 W": 3, "W to 2 Si and 1 W": 2, "W to 5 Si and 1 W": 1}, "contacts_of_bonding_length_between_copies": {"W–W": 73}}, "search": "The learned potential PET-MAD began 18 scans and 40 guesses with the bonds half made, and refined the lowest. DFT tried 1 of its lowest paths, and a lower one may exist. Moves between sites are taken to be faster than the step.", "known_errors": ["Against 15 barriers of small molecules on Ru, Rh, Ir and NiAl, derived from measurements (three are those of functionals that match molecular beams, one of them RPBE), the mean absolute error was 0.41 eV (46% of the mean size) in rev-vdW-DF2, 0.50 (55%) in r²SCAN+rVV10, 0.35 (39%) in optB88-vdW and 0.16 (18%) in RPBE. On average rev-vdW-DF2 put the 7 from the gas 0.56 eV (77%) too low, the 5 splittings on the surface 0.29 eV (31%) too low and the 3 recombinations 0.28 eV (22%) too high. In rev-vdW-DF2, 29 differences between them of over 0.2 eV (0.87 on average) were 58% off, and 86% had the right sign. So rev-vdW-DF2 missed our pass mark (0.2 eV and 25%, with differences under 50% off and 85% right in sign). RPBE met it. Trends between faces are barely tested. No measured case had a halogen, a precursor or a large ligand, or was on Mo or a silicide.", "That check is of clean faces. Among spectators only two values were checked, water's binding among O on Ru and CO's barrier to burning among O on Rh (with 0.44 of a layer, against the measured 0.5), and the mean absolute error was 0.18 eV (20% of the mean size) in rev-vdW-DF2, 0.33 (37%) in r²SCAN+rVV10, 0.18 (21%) in optB88-vdW and 0.27 (30%) in RPBE. These are too few for a pass.", "A lower arrangement may exist. A fragment that is no step's reactant has seldom had such a start.", "Of 161 random states and tops on covered faces, a search twice as long from another seed found one lower by over 0.1 eV for 29 (18%), by 1.12 eV at most, and only a higher one for 25. It found one for 1 of the 2 that had none.", "In 14 random cases with no spin in the narrower cells, VASP's r²SCAN+rVV10 gave the saddles' heights over their two ends within 0.008 eV of this program's on average (1.0% of their mean size), and 0.04 eV at worst."], "outcome": "On the lowest proposed path DFT found no saddle, and its start relaxed straight to the products. The top is no stationary point: DFT relaxed it with its reacting coordinates held where PET-MAD's path was highest, and with springs on any other bond within the adsorbate that was about to part.", "top_above_the_free_molecule_eV": {"covered": {"rev-vdW-DF2": -4.43, "r²SCAN+rVV10": -4.97, "optB88-vdW": -4.23, "RPBE": -3.5, "range": "1.47 eV, 34% of their mean size (0.74 eV without RPBE)", "signs": "agree"}, "clean": {"rev-vdW-DF2": -0.11, "r²SCAN+rVV10": -0.08, "optB88-vdW": -0.09, "RPBE": 0.61}}, "in_rev-vdW-DF2": {"apart": {"H*": "H to 2 W"}, "along_the_path": {"top": {"eV_against_the_top_on_the_structures_mesh": 0.0, "parting_Si5–H6_Å": 1.72, "bonded": "Si to 3 W; H to 1 W (×3); Si to 2 W"}, "after": {"eV_against_the_top_on_the_structures_mesh": -2.47, "parting_Si5–H6_Å": 3.13, "bonded": "Si to 3 W; H to 1 W (×2); Si to 5 W; H to 3 W; H to 2 W"}}, "at_the_top": {"bonds_to_the_slab_Å": {"Si1–W(l)": [2.49, 2.6, 2.63], "H2–W(l)": [1.79], "H4–W(l)": [1.83], "Si5–W(l)": [2.52, 2.65], "H6–W(l)": [1.84]}, "own_bonds_Å": {"Si1–H3": 1.5, "Si1–H4": 1.76, "Si1–Si5": 2.8, "Si5–H6": 1.72, "Si5–H7": 1.5, "Si5–H8": 1.5}, "bader_charge_e": -0.9, "bader_charges_e": {"Si1": 0.89, "H2": -0.33, "H3": -0.62, "H4": -0.53, "Si5": 1.53, "H6": -0.56, "H7": -0.64, "H8": -0.64}, "work_function_eV": {"the_layer_alone": 4.53, "with_it": 4.72}, "wavenumbers_cm-1": "592i 96 194 202 251 284 324 335 426 452 578 605 632 644 755 900 1030 1135 1540 1557 1695 2087 2099 2106", "structure_Å": "Si1 0.00 0.00 4.13; H2 -2.20 0.45 4.06; H3 -0.04 0.21 5.61; H4 0.92 -1.48 4.34; Si5 2.43 1.36 4.39; H6 4.13 1.45 4.13; H7 2.54 0.19 5.33; H8 2.44 2.57 5.27; W(l) -1.87 -0.44 2.54; W(l) 1.11 1.42 2.25; W(l) 0.65 -2.05 2.62; W(l) 4.11 0.78 2.41"}}, "notes": ["Si2H6* has no energy on this layer, as no state was found in which both stay whole.", "SiH3SiH2* has no energy on this layer, as no state was found in which both stay whole.", "Past the top further bonds part, to give SiH3* + SiH* + 2 H*, so the path doesn't end at the equation's products.", "The two faces' tops are bound in unlike ways, so their difference includes a change of path."], "doubts": ["Some of these results are doubtful; see the notes after them."], "notes_on_the_results": {"doubts": ["The top moves an atom of the slab or the layer by 0.93 Å, so it doesn't simply lie on the face as that was cut.", "The layer itself may not last. In rev-vdW-DF2 a structure of it in which a copy rose out of contact with the slab lay 0.14 eV lower, and was set aside."]}, "run_times": ["a search for a fragment's layers with the learned potential PET-MAD (112 atoms): 5,081 s on 16 vCPUs (AMD EPYC).", "anneals by molecular dynamics, and relaxations with a learned potential, and not DFT (107 atoms): 39 s on one shared H100.", "relaxations with a learned potential, and not DFT (107 atoms): 2 s on one shared H100.", "rev-vdW-DF2 relaxation of a slab in our DFT code, 5 runs (107 atoms): 163 to 386 s each on 16 vCPUs (AMD EPYC, Intel Xeon).", "rev-vdW-DF2 single point on a slab in our DFT code, with a search for lower electronic states, 4 runs (107 to 115 atoms): 27 to 498 s each on 16 vCPUs (AMD EPYC).", "a search for a fragment's poses with the learned potential PET-MAD (115 atoms): 577 s on 16 vCPUs (AMD EPYC).", "a search for a step's saddles with the learned potential PET-MAD (115 atoms): 1,447 s on 16 vCPUs (AMD EPYC).", "rev-vdW-DF2 search for a saddle and its ends in our DFT code, with the learned potential PET-MAD choosing the steps (115 atoms): 3,904 s on 16 vCPUs (Intel Xeon).", "r²SCAN+rVV10 single point on a slab in our DFT code, with a search for lower electronic states, 2 runs (107 to 115 atoms): 396 to 453 s each on 16 vCPUs (Intel Xeon).", "optB88-vdW single point on a slab in our DFT code, with a search for lower electronic states, 2 runs (107 to 115 atoms): 53 to 103 s each on 16 vCPUs (AMD EPYC, Intel Xeon).", "RPBE single point on a slab in our DFT code, with a search for lower electronic states, 2 runs (107 to 115 atoms): 47 to 69 s each on 16 vCPUs (AMD EPYC).", "rev-vdW-DF2 force constants of an adsorbate by finite differences in our DFT code, 2 runs (115 atoms): 401 to 882 s each on 16 vCPUs (AMD EPYC, Intel Xeon)."]}